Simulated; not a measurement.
{"formula": "YZrIrO6", "space_group": "P-31c", "property": "Bader charges", "method": {"name": "r²SCAN, with Bader's analysis of the density", "program": "our DFT code", "known_error": "In our tests on over 100 crystals, our DFT code's and VASP's mean charges of an element differed by 0.01 e in the median, and by about 0.3 e at most, in perchlorates, where our DFT code's match a calculation with all the electrons."}, "notes": ["A Bader charge is not an oxidation state: in a salt it's usually smaller, and in an alloy it also counts how the atoms share the space.", "Our own script averages the atoms' charges, and gives any maximum of the density on a bond between two like atoms of a non-metal or metalloid to those atoms.", "The values leave out spin–orbit coupling.", "The remaining notes are on the crystal's structure and ground state.", "The magnetic orders were compared without spin–orbit coupling, which is strong on Ir, and can change which is lowest.", "r²SCAN can choose the wrong magnetic order, or give one to a crystal that really has none."], "caution": "The crystal's structure or ground state is in some doubt; see the notes after the results.", "structure": {"cell": {"a": 5.265, "c": 9.784}, "sites": [["Y", "2b", 0, 0, 0], ["Zr", "2c", "1/3", "2/3", 0.25], ["Ir", "2d", "2/3", "1/3", 0.25], ["O", "12i", 0.0187, 0.3609, 0.6371]], "relaxed_in": "r²SCAN", "starting_structure": "a calculated one from the Alexandria database"}, "values": {"mean_charges_e": {"Y": 2.33, "Zr": 2.66, "Ir": 2.04, "O": -1.17}, "mean_basin_volumes_Å3": {"Y": 12.8, "Zr": 10.1, "Ir": 11.3, "O": 13.9}}, "ground_state": {"method": "r²SCAN", "program": "our DFT code", "energy_above_hull_meV_per_atom": 103, "magnetic_order": "antiferromagnetic"}, "notes_on_the_results": {"notes": ["The remaining notes are on the crystal's structure and ground state.", "A distortion to a lower symmetry strains the crystal by up to 0.7% and shifts atoms by up to 0.08 Å, which is averaged out in the structure that is given.", "Without a U, the gap in r²SCAN of a compound with moments on an open d shell can be several times too narrow.", "By the formula's charges, its Ir has four 5d electrons, and in an octahedron spin–orbit coupling usually leaves such an ion with no moment (J = 0). So the real crystal may well have no moments on Ir, and no order of them. In our tests K₂OsBr₆ and Ba₂YIrO₆ kept their moments even with the coupling, though both are really non-magnetic (Warzanowski et al., doi:10.1103/PhysRevB.108.125120, 2023; and Hammerath et al., arXiv:1707.06027, 2017)."]}, "run_times": {"this_property": ["Our DFT code, r²SCAN single point with Bader charges (18 atoms, 160 k-points, spin-polarised): 38 s on 16 vCPUs (AMD EPYC)."]}}